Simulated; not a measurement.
{"formula": "Bi2Se2S", "space_group": "Pnma", "property": "orbital make-up of the electronic states", "method": {"name": "r²SCAN+rVV10, with Löwdin's projections of the states", "program": "our DFT code", "known_error": "In our tests on 61 crystals, our DFT code and VASP agreed within 0.05 eV on a centre and 1 point on a share nine times in ten, but another choice of orbitals often changes a share by 10 to 60% of itself, and typically moves a centre by 0.1 eV, or by 0.3 for an early metal's d and 0.7 for a metal's p."}, "notes": ["Our DFT code projects the states on free atoms' orbitals, made orthogonal by Löwdin's method, and our own script averages over energy, so counts and shares are approximate.", "A shell's centre is the mean energy of the middle 80% of its filled states, over all its element's atoms, and its marks are the means around their 10% and 90% points. Its count includes its share of the bonds, so a formally empty shell has one too.", "Energies are from the valence-band top, and states are counted down to −17 eV. A shell may have gaps between its marks, so its centre is a mean and needn't be a level. Weight in a distant band can pull a mark far out, and the centre too.", "The shares of the highest filled and the lowest empty state are means over any states that are degenerate with them. Those within 0.3 eV can differ, since a flatter band nearby can outweigh that state.", "The rest of the states lies in shells that aren't named, such as most elements' outer s, or in no orbital, as between the atoms.", "These states are calculated without spin–orbit coupling, which would split Bi 6p and Se 4p.", "The remaining notes are on the crystal's structure and ground state.", "Without spin–orbit coupling, the gap in r²SCAN+rVV10 of a compound of Pb, Bi or Po can be far wider than the real one, as it is in PbTe and Bi₂Te₃.", "With spin–orbit coupling a gap in r²SCAN+rVV10 is usually too narrow, so it needn't be nearer the real one than the gap without."], "caution": "The crystal's structure or ground state is in some doubt; see the notes after the results.", "structure": {"cell": {"a": 11.647, "b": 4.084, "c": 11.368}, "sites": [["Bi", "4c", 0.0131, 0.25, 0.1656], ["Bi", "4c", 0.3387, 0.25, 0.9626], ["Se", "4c", 0.0527, 0.25, 0.6336], ["Se", "4c", 0.2217, 0.25, 0.2994], ["S", "4c", 0.3815, 0.25, 0.5546]], "relaxed_in": "r²SCAN+rVV10", "starting_structure": "a calculated one from the Materials Project"}, "values": {"filled_shells": {"Bi 6s": {"electrons_per_atom": 1.9, "centre_eV": -10.11, "lower_mark_eV": -13.5, "upper_mark_eV": -3.9}, "Bi 6p": {"electrons_per_atom": 2.3, "centre_eV": null, "lower_mark_eV": null, "upper_mark_eV": -1.5}, "Se 4p": {"electrons_per_atom": 4.5, "centre_eV": -2.02, "lower_mark_eV": -4.9, "upper_mark_eV": -0.5}, "S 3p": {"electrons_per_atom": 4.7, "centre_eV": -2.22, "lower_mark_eV": -5.0, "upper_mark_eV": -0.6}}, "shares_within_0.3_eV_of_the_valence_band_top_percent": {"Se 4p": 61, "S 3p": 25, "Bi 6s": 7, "Bi 6p": 5, "the rest": 2}, "shares_within_0.3_eV_of_the_conduction_band_bottom_percent": {"Bi 6p": 65, "Se 4p": 11, "S 3p": 6, "Bi 6s": 1, "the rest": 17}, "shares_of_the_highest_filled_state_percent": {"Se 4p": 62, "S 3p": 24, "Bi 6s": 9, "Bi 6p": 3, "the rest": 2}, "shares_of_the_lowest_empty_state_percent": {"Bi 6p": 65, "Se 4p": 11, "S 3p": 6, "Bi 6s": 1, "the rest": 17}}, "ground_state": {"method": "r²SCAN+rVV10", "program": "our DFT code", "energy_above_hull_meV_per_atom": 9, "magnetic_order": "none"}, "notes_on_the_results": {"notes": ["Part of Bi 6p lies far down, among the s bands, which pull its lower mark down to −11.1 eV, and can pull its centre too, which comes out at −3.77 eV, so neither is given as a value.", "The remaining notes are on the crystal's structure and ground state.", "The crystal lies 9 meV per atom above another structure of this formula, one built by analogy with a form of Bi₂Te₂S, in space group R-3m.", "The ground state's band edges weren't searched for again with spin–orbit coupling, so its gap with that may be too wide."]}, "run_times": {"this_property": ["Our DFT code, r²SCAN+rVV10 single point with density of states (20 atoms, 54 k-points, 350-point k-mesh for the density of states): 51 s on 16 vCPUs (Intel Xeon)."]}}